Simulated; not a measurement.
{"formula": "ReCl5", "space_group": "P2_1/c", "property": "orbital make-up of the electronic states", "method": {"name": "r²SCAN+rVV10, with Löwdin's projections of the states", "program": "our DFT code", "known_error": "In our tests on 61 crystals, our DFT code and VASP agreed within 0.05 eV on a centre and 1 point on a share nine times in ten, but another choice of orbitals often changes a share by 10 to 60% of itself, and typically moves a centre by 0.1 eV, or by 0.3 for an early metal's d and 0.7 for a metal's p."}, "notes": ["Our DFT code projects the states on free atoms' orbitals, made orthogonal by Löwdin's method, and our own script averages over energy, so counts and shares are approximate.", "A shell's centre is the mean energy of the middle 80% of its filled states, over all its element's atoms, and its marks are the means around their 10% and 90% points. Its count includes its share of the bonds, so a formally empty shell has one too.", "Energies are from the Fermi level, and states are counted down to −12 eV, or −17 for Cl 3p. A shell may have gaps between its marks, so its centre is a mean and needn't be a level. Weight in a distant band can pull a mark far out, and the centre too.", "Densities of states are of both spins, and are converged to about 5%, except beside narrow peaks and in dips. Those at the Fermi level are averaged over about 0.1 eV, so beside a steep edge they take in its tail.", "The rest of the states lies in shells that aren't named, such as most elements' outer s, or in no orbital, as between the atoms. Most metals' empty p shells aren't projected on, so their neighbours' counts and shares take in part of that weight.", "These states are calculated without spin–orbit coupling, which would split Re 5d.", "The remaining notes are on the crystal's structure and ground state.", "The crystal's molecules are separate and have unpaired electrons, so the run could miss a gap that needs those to stay on their own molecules, or the molecules to distort or pair up.", "Without a U, r²SCAN+rVV10 can turn an insulating oxide or halide with moments into a metal.", "The magnetic orders were compared without spin–orbit coupling, which is strong on Re, and can change which is lowest.", "r²SCAN+rVV10 can give a metal moments that are too large, or that the real one lacks, and can choose the wrong order."], "structure": {"cell": {"a": 9.139, "b": 11.33, "c": 11.918, "beta": 108.83}, "sites": [["Re", "4e", 0.1192, 0.1271, 0.3153], ["Re", "4e", 0.3112, 0.6228, 0.2915], ["Cl", "4e", 0.0947, 0.509, 0.1564], ["Cl", "4e", 0.0945, 0.2431, 0.4628], ["Cl", "4e", 0.0972, 0.0091, 0.157], ["Cl", "4e", 0.098, 0.7412, 0.3192], ["Cl", "4e", 0.2924, 0.2457, 0.2767], ["Cl", "4e", 0.2888, 0.5072, 0.4406], ["Cl", "4e", 0.2956, 0.0085, 0.4396], ["Cl", "4e", 0.2934, 0.7441, 0.136], ["Cl", "4e", 0.4827, 0.5024, 0.2527], ["Cl", "4e", 0.488, 0.7398, 0.4183]], "relaxed_in": "r²SCAN+rVV10", "starting_structure": "a calculated one from the Materials Project"}, "values": {"filled_shells": {"Re 5d": {"electrons_per_atom": 4.9, "centre_eV": -4.05, "lower_mark_eV": -5.7, "upper_mark_eV": -0.3}, "Cl 3p": {"electrons_per_atom": 5.2, "centre_eV": -3.25, "lower_mark_eV": -5.5, "upper_mark_eV": -1.5}}, "states_at_the_fermi_level_per_eV_per_atom": 0.49, "mean_states_per_eV_per_atom_in_ranges_from_the_fermi_level": {"−1.5 to 0 eV": 0.29, "−0.3 to 0 eV": 0.46, "0 to 0.3 eV": 0.5, "0 to 1.5 eV": 0.42}, "shares_at_the_fermi_level_percent": {"Cl 3p": 50, "Re 5d": 49, "the rest": 1}, "states_at_the_fermi_level_per_eV_per_atom_of_its_element": {"Re 5d": 1.43, "Cl 3p": 0.29}}, "ground_state": {"method": "r²SCAN+rVV10", "program": "our DFT code", "energy_above_hull_meV_per_atom": 0, "magnetic_order": "ferromagnetic"}, "notes_on_the_results": {"notes": ["Within 1.5 eV of the Fermi level the density of states, per eV and atom and averaged over about 0.1 eV, is highest (1.06) at the lower end of that range. Unaveraged, it is under 0.002, as in a gap or a very light band, from about +0.37 to +0.87 eV."]}, "run_times": {"this_property": ["Our DFT code, r²SCAN+rVV10 single point with density of states (48 atoms, 4×4×4 k-mesh, 288-point k-mesh for the density of states, spin-polarised): 28 min on 16 vCPUs (Intel Xeon)."]}}